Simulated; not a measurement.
{"formula": "Ti2Rh5Au", "space_group": "Pbam", "property": "optical response and colour of a metal", "method": {"name": "r²SCAN", "program": "dft", "known_error": "In our tests on 21 metals, its reflectance near 633 nm missed the measured one by 4 percentage points in the median, but by 19 to 28 in copper, TiN and AuAl₂, and in an earlier test by 38 in VN."}, "notes": ["The spectrum is that of independent particles, without local fields or spin–orbit coupling. The free electrons' damping isn't calculated, but taken as 0.1 eV. The transitions between bands are smeared by 0.1 eV, and their lifetimes, which would smooth peaks and dips, are left out.", "A reflectance is a flat surface's at normal incidence, and the colour is that of its mirror reflection in daylight. They and ε are means over polarisations. The film is free-standing and has that mean ε, and the sunlight is AM1.5G. The sphere is far smaller than the wavelength, and a value for a range is a mean over photon energy.", "The lowest plasmon is taken as the first energy at which ε₁ rises through zero with an ε₂ under 2, or under 5 if that zero is sharp. The strongest peak of energy loss can lie far higher. Over 8 eV ε₁ often grazes zero, so the plasmon can be many eV wide, and another zero could have counted. Its energy hasn't been tested against measurement."], "values": {"unscreened_plasma_energy_of_free_electrons_eV": 4.46, "least_unscreened_plasma_energy_over_polarisations_eV": 3.9, "polarisation_of_plasmon_and_onset": "along c", "lowest_plasmon_eV": 21.55, "interband_onset_eV": null, "reflectance_percent": {"450 nm": 70, "550 nm": 63, "633 nm": 64, "650 nm": 65}, "permittivity_at_633_nm": {"ε1": 3.6, "ε2": 43}, "interband_ε2": {"0.5 eV": 53, "0.75 eV": 46, "1 eV": 38, "1.25 eV": 36, "1.5 eV": 41, "2 eV": 41, "3 eV": 29, "5 eV": 6.5}, "colour_CIELAB": {"L*": 84, "a*": 1, "b*": -5, "C*": 5}, "sunlight_absorbed_by_an_opaque_piece_percent": 35, "daylight_through_a_10_nm_film_percent": 9, "width_of_hyperbolic_range_eV": 0.0, "absorption_of_a_small_sphere_in_water_um2_per_um3": {"400 to 700 nm": 6.5, "700 to 1350 nm": 2.8}, "mean_interband_ε2_from_800_to_2500_nm": 41}, "structure": {"cell": {"a": 5.435, "b": 10.884, "c": 3.881}, "sites": [["Ti", "4g", 0.2304, 0.1318, 0], ["Rh", "2b", 0, 0, 0.5], ["Rh", "4g", 0.2485, 0.3724, 0], ["Rh", "4h", 0.0051, 0.7534, 0.5], ["Au", "2d", 0, 0.5, 0.5]], "relaxed_in": "r²SCAN", "starting_structure": "a guess, made by putting other elements into another crystal's structure, and relaxing or resizing it with learned potentials"}, "ground_state": {"method": "r²SCAN", "program": "dft", "energy_above_hull_meV_per_atom": 0, "magnetic_order": "none"}, "notes_on_the_results": {"notes": ["The free electrons' plasma energy is 4.46 eV (4.6 along a, 3.9 along b and 4.8 along c). The plasmon is given for light polarised along c, where the crystal conducts best. That polarisation's ε₁ first rises through zero at 0.94 eV, but with an ε₂ of 36 that is too damped to count as a plasmon. The lowest zero that is sharp, or has little loss, is the plasmon at 21.55 eV.", "Up to 8 eV, the mean ε₂ of the transitions between bands has a local peak of 50 at 1.7 eV. For light polarised along c, the ε₂ of the transitions between bands is already over 1 at 0.3 eV, the lowest energy that is looked at, so no onset is given. A clear window, in which it stays under 1 just above the plasmon, is looked for only where the plasmon lies under 5 eV.", "At 633 nm, by axis, ε is 6.3 + 43i along a, 5.3 + 43i along b and −0.77 + 43i along c. Depending on the polarisation, it reflects 63% along a, 64% along b and 66% along c, a contrast of 2 points by the unrounded values.", "The absorption of a small sphere of it in water has no strong, clear peak between 0.5 and 5 eV, but rises to 63 μm² per μm³ by 5 eV. The sphere's plasmon needs ε₁ near −3.5 and a small ε₂.", "From 0.68 eV to 0.94 eV, ε₁ is negative for one polarisation and positive for another, and that is the widest of several such stretches. But to count as hyperbolic it has to be larger in size than ε₂ in both, and no such range is 0.05 eV wide. Within that stretch it comes nearest at 0.83 eV, where ε is 9.8 + 48i along a, 2.8 + 53i along b and −8.8 + 42i along c."]}, "run_times": {"this_property": ["r²SCAN single point with independent-particle optics (16 atoms, 252 k-points, 126-point k-mesh for the optics, 273 bands, k·p interpolation between the k-points): 5.8 min on 4 vCPUs (Intel Xeon)."]}}